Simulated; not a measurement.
{"formula": "K2Li2US4", "space_group": "C2/m", "property": "refractive index and optical absorption", "method": {"name": "r²SCAN by independent particles, moved to HSE06's gap, without excitons, local fields, phonons or spin–orbit coupling", "program": "dft", "known_error": "We have no test on magnets, and in our tests on 54 other crystals with direct gaps over 1.2 eV, it missed the refractive index measured below the gap by 3% on average."}, "notes": ["Spin–orbit coupling, which is left out, splits a partly filled f shell, and may change the gap and this spectrum markedly.", "The onsets share the error of HSE06's gap. We have no test on such magnets, and in our tests on four magnetic dioxides of actinides HSE06 missed the measured gap by 0.3 eV on average.", "Coordinates of k are in the reciprocal axes of the conventional cell.", "The remaining notes are on the crystal's structure and ground state.", "A partly filled 5f shell has several states in r²SCAN, and a calculation can end in one that is up to 0.1 eV per atom above the lowest, with another gap and another ranking of the magnetic orders.", "The ground state's moments on uranium are the spins alone, without the orbital moments that spin–orbit coupling brings. The real moments on uranium, and their order, may be quite different, or they may vanish.", "r²SCAN puts the filled 5f levels of uranium too high and the empty ones too low, so the real gap may be much wider than r²SCAN's.", "With spin–orbit coupling a gap in r²SCAN is usually too narrow, so it needn't be nearer the real one than the gap without.", "r²SCAN can choose the wrong magnetic order, or give one to a crystal that really has none."], "caution": "Some of these results are doubtful; see the notes after them.", "values": {"refractive_index_at_long_wavelengths": 2.01, "electronic_permittivity": 4.05, "refractive_index_at_589_nm": 2.09, "refractive_index_at_589_nm_by_polarisation": {"along c": 1.98, "perpendicular to the bc plane": 2.06, "along b": 2.21}, "birefringence_at_long_wavelengths": 0.164, "birefringence_at_589_nm": 0.229, "abbe_number": 15, "onset_of_direct_absorption_at_1_per_μm_eV": 2.98, "onset_above_band_gap_eV": 0.31, "onset_of_direct_absorption_at_10_per_μm_eV": 3.45, "direct_absorption_at_589_nm_per_μm": 0, "efficiency_of_an_ideal_solar_cell_0.5_μm_thick_by_direct_absorption_percent": 4.5}, "structure": {"cell": {"a": 14.738, "b": 4.099, "c": 7.461, "beta": 110.47}, "sites": [["K", "4i", 0.1374, 0, 0.5624], ["Li", "4i", 0.3173, 0, 0.011], ["U", "2a", 0, 0, 0], ["S", "4i", 0.1954, 0, 0.1685], ["S", "4i", 0.4829, 0, 0.2314]], "relaxed_in": "r²SCAN", "starting_structure": "a calculated one from the Alexandria database"}, "ground_state": {"method": "r²SCAN", "program": "dft", "energy_above_hull_meV_per_atom": 5, "magnetic_order": "ferromagnetic", "kind_of_order_is_decided_in_this_method": false}, "notes_on_the_results": {"notes": ["Every transition is moved up by 2.06 eV, which makes the least direct gap 2.78 eV, as in HSE06. The band gap in HSE06 is 2.67 eV, and without phonons nothing is absorbed between the two.", "The transition across r²SCAN's least direct gap, at the zone-boundary point k = (1, 0, 0), is forbidden or nearly so: its Kane energy 2|p|²/m is under 0.01 eV. No transition at that point up to 3.0 eV higher has a mean Kane energy of 1 eV.", "Some polarisation reaches 1 per μm at 2.95 eV, and each has done so by 3.28 eV. But they don't all reach it at once until 3.94 eV.", "Up to 10 eV, the mean ε₂, smoothed by 0.1 eV, has peaks of 2.1 at 3.6 eV, 4.7 at 7.3 eV and 5.8 at 9.5 eV.", "Sunlight (AM1.5G) offers 4.3 mA/cm² above the band gap of 2.67 eV, of which a film 500 nm thick on a mirror, with no reflection at its front, absorbs 2.1 by direct transitions. With only the radiative loss of a perfect absorber with that gap, a film's efficiency would be 4.5%. That is as uncertain as the absorption near the edge.", "The shift exceeds the gap that it corrects, so the strength of the absorption near the edge is uncertain. Where that absorption is strong, the index is uncertain too, even at long wavelengths. In a magnet one shift for all transitions is crude, and those within an ion's own shell, which colour many such crystals, are missing. With uranium, spin–orbit coupling could lower the edge by anything from almost nothing to about 1.2 eV, and no value from this spectrum is corrected for that. If p, d or f levels of uranium form a band edge, spin–orbit coupling mixes them, which can brighten a weak or forbidden transition, though not one that parity forbids, and can shrink the spread between polarisations. r²SCAN misplaces the f levels of uranium, so the transitions from or to them are unreliable.", "The remaining notes are on the crystal's structure and ground state.", "The magnetic order is undecided, since the lowest states are too close to rank with confidence."]}, "run_times": {"this_property": ["HSE06 single point with band energies, 2 runs (9 atoms, 36 k-points, bands at 6 k-points, spin-polarised): 2.0 to 4.5 min each on 16 vCPUs (AMD EPYC).", "PBEsol+U single point, 2 runs (9 atoms, 16 k-points, spin-polarised): 7 to 30 s each on 4 vCPUs (Intel Xeon).", "PBEsol+U search for the lowest filling of the orbitals (9 atoms, 16 k-points, spin-polarised, light settings): 69 s on 4 vCPUs (Intel Xeon).", "r²SCAN single point with independent-particle optics, 2 runs (9 atoms, 200 k-points, spin-polarised): 86 s (1 k-point for the optics, 26 empty bands) and 3.4 min (52 empty bands, k·p interpolation between the k-points) on 16 vCPUs (AMD EPYC).", "Together these used 3.1 vCPU-hours."]}}